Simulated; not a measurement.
{"formula": "GdNiC2", "space_group": "Amm2", "property": "plasma frequency and Fermi velocity", "method": {"name": "r²SCAN", "program": "The DFT code and BoltzTraP2 26.3.1", "known_error": "In our tests on 28 metals, its plasma frequencies missed the measured ones by 13% in the median and were mostly too high, most of all in the magnets Fe and FeSn, at 1.7 and 2.6 times the measured."}, "notes": ["BoltzTraP2 interpolated the bands from 9025 irreducible k-points. The sums over the Fermi surface are at 300 K, without spin–orbit coupling. The plasma frequency is Drude's, unscreened. All electrons are taken to have one mean free path λ, which isn't calculated. Correlations that make electrons heavier are left out.", "These are the figures of the magnetic order that is given, and can change much with that order.", "The remaining notes are on the crystal's structure and ground state.", "r²SCAN can choose the wrong magnetic order in a metal."], "structure": {"cell": {"a": 3.686, "b": 4.493, "c": 6.009}, "sites": [["Gd", "2a", 0, 0, 0], ["Ni", "2b", 0.5, 0, 0.3898], ["C", "4e", 0.5, 0.1519, 0.6993]], "relaxed_in": "r²SCAN", "starting_structure": "a calculated one from the Materials Project"}, "values": {"plasma_frequency_eV": 1.84, "rms_fermi_velocity_1e5_m_per_s": 2.55, "resistivity_times_mean_free_path_1e-16_ohm_m2": 41.6, "lowest_plasma_frequency_eV": 1.32, "highest_plasma_frequency_eV": 2.54, "resistivity_times_mean_free_path_along_best_axis_1e-16_ohm_m2": 24.1, "resistivity_times_mean_free_path_along_worst_axis_1e-16_ohm_m2": 67.4}, "ground_state": {"method": "r²SCAN", "program": "dft", "energy_above_hull_meV_per_atom": 0, "magnetic_order": "antiferromagnetic"}, "notes_on_the_results": {"notes": ["The plasma frequency is 2.54 eV along a, 1.42 along b and 1.32 along c, with a root mean square of 1.84.", "The resistivity times λ is 24.1 × 10⁻¹⁶ Ω m² along a, 63.3 along b and 67.4 along c, with a harmonic mean of 41.6."]}, "run_times": {"this_property": ["r²SCAN single point with band energies, 29 runs (16 atoms, 1,152 k-points, spin-polarised): from 70 s (bands at 72 k-points) to 3.5 min (bands at 645 k-points) on 16 vCPUs (AMD EPYC), summing to 75 min.", "BoltzTraP2, band interpolation and Boltzmann transport, 4 runs (16 atoms, 12 bands): from 3 s (72 irreducible k-points) to 10 s (1,200 irreducible k-points) on 4 vCPUs (AMD EPYC), summing to 21 s.", "BoltzTraP2, band interpolation and Boltzmann transport, 2 runs (16 atoms, 12 bands): 43 s (3,285 irreducible k-points) and 6.2 min (9,025 irreducible k-points) on 32 vCPUs (AMD EPYC).", "Together these used 24 vCPU-hours."]}}